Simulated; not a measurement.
{"formula": "La2Ag6Al9", "space_group": "P6/mmm", "property": "optical response and colour of a metal", "method": {"name": "r²SCAN", "program": "dft", "known_error": "In our tests on 21 metals, its reflectance near 633 nm missed the measured one by 4 percentage points in the median, but by 19 to 28 in copper, TiN and AuAl₂, and in an earlier test by 38 in VN."}, "notes": ["The spectrum is that of independent particles, without local fields or spin–orbit coupling. The free electrons' damping isn't calculated, but taken as 0.1 eV. The transitions between bands are smeared by 0.1 eV, and their lifetimes, which would smooth peaks and dips, are left out.", "A reflectance is a flat surface's at normal incidence, and the colour is that of its mirror reflection in daylight. They and ε are means over polarisations. The film is free-standing and has that mean ε, and the sunlight is AM1.5G. The sphere is far smaller than the wavelength, and a value for a range is a mean over photon energy.", "r²SCAN puts the filled d bands of Ag too high, so any transitions from them begin too low, in a true metal by some tenths of an eV. r²SCAN misplaces the f levels of La, so the transitions from or to them are unreliable.", "The lowest plasmon is taken as the first energy at which ε₁ rises through zero with an ε₂ under 2, or under 5 if that zero is sharp. The strongest peak of energy loss can lie far higher. Over 8 eV ε₁ often grazes zero, so the plasmon can be many eV wide, and another zero could have counted. Its energy hasn't been tested against measurement."], "values": {"unscreened_plasma_energy_of_free_electrons_eV": 3.65, "least_unscreened_plasma_energy_over_polarisations_eV": 3.59, "polarisation_of_plasmon_and_onset": "none, as they are those of the mean ε", "lowest_plasmon_eV": 12.22, "interband_onset_eV": null, "reflectance_percent": {"450 nm": 57, "550 nm": 61, "633 nm": 62, "650 nm": 62}, "permittivity_at_633_nm": {"ε1": -6.2, "ε2": 24}, "interband_ε2": {"0.5 eV": 67, "0.75 eV": 54, "1 eV": 44, "1.25 eV": 34, "1.5 eV": 26, "2 eV": 23, "3 eV": 12, "5 eV": 5.7}, "plasmonic_quality_−ε1/ε2_at_633_nm": 0.26, "colour_CIELAB": {"L*": 82, "a*": 1, "b*": 4, "C*": 4}, "sunlight_absorbed_by_an_opaque_piece_percent": 37, "daylight_through_a_10_nm_film_percent": 23, "width_of_hyperbolic_range_eV": 0.0, "absorption_of_a_small_sphere_in_water_um2_per_um3": {"400 to 700 nm": 17, "700 to 1350 nm": 4.7}, "mean_interband_ε2_from_800_to_2500_nm": 43}, "structure": {"cell": {"a": 5.548, "c": 13.194}, "sites": [["La", "2e", 0, 0, 0.3357], ["Ag", "2c", "1/3", "2/3", 0], ["Ag", "4h", "1/3", "2/3", 0.3323], ["Al", "3g", 0.5, 0, 0.5], ["Al", "6i", 0.5, 0, 0.1629]], "relaxed_in": "r²SCAN", "starting_structure": "a calculated one from the Alexandria database"}, "ground_state": {"method": "r²SCAN", "program": "dft", "energy_above_hull_meV_per_atom": 101, "magnetic_order": "none"}, "notes_on_the_results": {"notes": ["The free electrons' plasma energy is 3.65 eV (3.6 across c and 3.8 along c). With the transitions between bands, the lowest plasmon lies at 12.22 eV, where the mean ε₁ rises through zero and ε₂, with the free electrons' part, is 0.82.", "The mean ε₂ of the transitions between bands is already over 1 at 0.3 eV, the lowest energy that is looked at, so no onset is given. A clear window, in which it stays under 1 just above the plasmon, is looked for only where the plasmon lies under 5 eV.", "At 633 nm, depending on the polarisation, it reflects 64% across c and 59% along c, a contrast of 5 points.", "The absorption of a small sphere of it in water has no strong, clear peak between 0.5 and 5 eV, but rises to 94 μm² per μm³ by 5 eV. The sphere's plasmon needs ε₁ near −3.5 and a small ε₂.", "From 1.32 eV to 1.93 eV, ε₁ is negative for one polarisation and positive for another, and that is the widest of several such stretches. But to count as hyperbolic it has to be larger in size than ε₂ in both, and no such range is 0.05 eV wide. Within that stretch it comes nearest at 1.72 eV, where ε is −8.5 + 25i across c and 3.7 + 24i along c."]}, "run_times": {"this_property": ["r²SCAN single point with independent-particle optics (17 atoms, 256 k-points, 209 bands, k·p interpolation between the k-points): 3.5 min on 4 vCPUs (Intel Xeon)."]}}